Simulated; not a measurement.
{"formula": "Gd2MgGeO6", "space_group": "R-3", "property": "refractive index and optical absorption", "method": {"name": "r²SCAN by independent particles, moved to HSE06's gap, without excitons, local fields, phonons or spin–orbit coupling", "program": "dft", "known_error": "We have no test on magnets, and in our tests on 54 other crystals with direct gaps over 1.2 eV, it missed the refractive index measured below the gap by 3% on average."}, "notes": ["In a magnet one shift for all transitions is crude, and those within an ion's own shell, which colour many such crystals, are missing. r²SCAN misplaces the f levels of Gd, so the transitions from or to them are unreliable.", "The onsets share the error of HSE06's gap. In our tests on 19 crystals other than halides to which it gave over 6 eV, HSE06 missed the measured gap, mostly an edge of absorption, by 0.65 eV on average, and was usually too narrow.", "Coordinates of k are in the reciprocal axes of the conventional cell.", "The remaining notes are on the crystal's structure and ground state.", "The gap in r²SCAN is typically 20 to 30% too narrow, by our tests.", "r²SCAN can choose the wrong magnetic order, or give one to a crystal that really has none."], "values": {"refractive_index_at_long_wavelengths": 1.94, "electronic_permittivity": 3.75, "refractive_index_at_589_nm": 1.96, "refractive_index_at_589_nm_by_polarisation": {"across c": 1.97, "along c": 1.92}, "birefringence_at_long_wavelengths": 0.049, "birefringence_at_589_nm": 0.05, "abbe_number": 60, "onset_of_direct_absorption_at_1_per_μm_eV": 6.68, "onset_above_band_gap_eV": 0.03, "onset_of_direct_absorption_at_10_per_μm_eV": 6.76, "direct_absorption_at_589_nm_per_μm": 0, "efficiency_of_an_ideal_solar_cell_0.5_μm_thick_by_direct_absorption_percent": 0.0}, "structure": {"cell": {"a": 5.447, "c": 12.951}, "sites": [["Gd", "6c", 0, 0, 0.2544], ["Mg", "3a", 0, 0, 0], ["Ge", "3b", 0, 0, 0.5], ["O", "18f", 0.0184, 0.4265, 0.2493]], "relaxed_in": "r²SCAN", "starting_structure": "a calculated one from the Alexandria database"}, "ground_state": {"method": "r²SCAN", "program": "dft", "energy_above_hull_meV_per_atom": 32, "magnetic_order": "antiferromagnetic"}, "notes_on_the_results": {"notes": ["Every transition is moved up by 2.06 eV, which makes the least direct gap 6.66 eV, as in HSE06. That is also its band gap, to within 0.02 eV.", "The transition across r²SCAN's least direct gap, at the zone-boundary point k = (0.5, 0, 0.5), is weak: its Kane energy 2|p|²/m is 0.08 eV, as a mean over polarisations (0.07 across c and 0.09 along c). That is summed over the 3 transitions within about 0.03 eV of the lowest. The first transition at that point whose mean Kane energy is 1 eV or more lies 2.32 eV higher. But absorption is strong just above that gap, so the transition across the least direct gap doesn't describe the edge.", "The polarisations' onsets lie close together: their spread, from where one reaches 1 per μm to where all do, is 0.01 eV.", "Up to 14 eV, the mean ε₂, smoothed by 0.1 eV, has peaks of 1.4 at 7.2 eV and 6.9 at 10.8 eV.", "The remaining notes are on the crystal's structure and ground state.", "The crystal lies 32 meV per atom above another structure of this formula, one from our own calculations in space group P2_1/c."]}, "run_times": {"this_property": ["HSE06 single point with band energies (10 atoms, 4×4×4 k-mesh, bands at 1 k-point, spin-polarised): 28 s on 16 vCPUs (Intel Xeon).", "r²SCAN single point with independent-particle optics (10 atoms, 7×7×7 k-mesh, 99 bands, k·p interpolation between the k-points, spin-polarised): 3.1 min on 4 vCPUs (Intel Xeon).", "r²SCAN single point with independent-particle optics (10 atoms, 7×7×7 k-mesh, 1 k-point for the optics, 42 empty bands, spin-polarised): 2.6 min on 4 vCPUs (Intel Xeon).", "Together these used 30 vCPU-minutes."]}}